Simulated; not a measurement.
{"fragment": "H", "formula": "H", "covered_by": "I*, 8 in the cell, or 5.9 a nm²", "face": "C54-TiSi₂(111)", "about": "Part of a network of reactions for the thermal atomic layer deposition of TiSi2 on itself. The slab was cut from the crystal at rev-vdW-DF2's lattice (a = 4.805, b = 8.267, c = 8.541 Å), and is 6.9 Å thick, with its lowest 42% of atoms held and Si outermost. In rev-vdW-DF2 it had the lowest surface energy of 26 endings of 9 low-index faces that aren't polar, each in its smallest cell, at chemical potentials midway between those of the film's equilibria with its two neighbouring solids. In rev-vdW-DF2's tests of this slab with Cl, CO and an adatom, a finer k-mesh than the energies' moved an energy of adsorption by up to 0.01 eV (1.1%), a wider cell (where the site was the same) by 0.006 eV (0.5%), and more held layers by 0.04 eV (3.5%), where the percentages are of those energies' mean size. The film is taken to be this form of the crystal, though it may grow in another, or be amorphous.", "method": "Plane-wave PAW DFT in our DFT code. rev-vdW-DF2 made the structures and vibrations, from starts that learned potentials proposed, and r²SCAN+rVV10, optB88-vdW and RPBE are single points on those structures. optB88-vdW is close kin to rev-vdW-DF2, so their agreement shows little. RPBE has no dispersion, so it binds large fragments too weakly, to the slab and to each other. A star marks what is adsorbed. Energies are electronic, with no zero-point energy unless they say so. PET-MAD ran with D3 dispersion. The slab is Ti24Si48, with its lowest 30 atoms held, in a cell of 1.36 nm² by 22.5 Å, with a dipole correction. Its k-mesh is 2×2 shifted for structures and 3×3 for energies, which are extrapolated from a Gaussian smearing of 0.2 eV. Each energy had a search for lower electronic states. rev-vdW-DF2's also tested for a magnet, and the other methods have spin only where it found one. In a bond or a structure the slab's atoms are marked (s) and the layer's (l), and z is from the slab's highest atom under the layer alone. Atoms count as bonded within 1.22 times the sum of their covalent radii plus 0.1 Å, and hollows of different stacking aren't told apart. Wavenumbers are with the slab held still, so by the reduced mass the stretch of a bond to one of its atoms is too low, by up to about half where that atom is much the lighter. The layer is held still too, so the stretch of a heavy atom's bond to one of its light atoms can be several times too low. The layer's copies are spectators, and whatever the equation names is added to them. Every structure has that same count, which stay whole on the slab but are arranged anew, and its energy is taken against the layer alone, as its own search arranged it, which needn't be the lowest way. What is added can squeeze the spectators into the rest of a small cell, which can cost more than on a wide face at this coverage. Only a metal atom that is added, bare or in a complex, may bond to spectators, and not if one of its ligands is their like. Any other bond to one counts as another species, and so as another step. Whether such a layer would form, or last at a process's temperature, isn't tested here.", "the_layer_alone_in_rev-vdW-DF2": {"copies_by_their_bonds": {"I to 1 Si and 1 Ti": 6, "I to 1 Si": 2}}, "known_errors": ["Against 9 binding energies of H, O and small molecules on Ru, Rh and Ir, derived from measurements, the mean absolute error was 0.33 eV (29% of the mean size) in rev-vdW-DF2, 0.49 (43%) in r²SCAN+rVV10, 0.33 (29%) in optB88-vdW and 0.29 (25%) in RPBE. In rev-vdW-DF2, all of them were too strong. RPBE's error is mostly that of NH₃ and two alkanes, which it binds too weakly or not at all. In rev-vdW-DF2, 7 differences between them of over 0.2 eV (0.61 on average) were 25% off, and 100% had the right sign. So rev-vdW-DF2 missed our pass mark (0.2 eV and 25%, with differences under 50% off and 85% right in sign). Trends between faces are barely tested. No measured case had a halogen, a precursor or a large ligand, or was on Mo or a compound.", "That check is of clean faces. Among spectators only two values were checked, water's binding among O on Ru and CO's barrier to burning among O on Rh (with 0.44 of a layer, against the measured 0.5), and the mean absolute error was 0.18 eV (20% of the mean size) in rev-vdW-DF2, 0.33 (37%) in r²SCAN+rVV10, 0.18 (21%) in optB88-vdW and 0.27 (30%) in RPBE. These are too few for a pass.", "A lower arrangement may exist. A fragment that is no step's reactant has seldom had such a start.", "Of 161 random states and tops on covered faces, a search twice as long from another seed found one lower by over 0.1 eV for 29 (18%), by 1.12 eV at most, and only a higher one for 25. It found one for 1 of the 2 that had none.", "In 14 random cases with no spin in the narrower cells, VASP's r²SCAN+rVV10 gave the saddles' heights over their two ends within 0.008 eV of this program's on average (1.0% of their mean size), and 0.04 eV at worst."], "search": "The learned potential PET-MAD relaxed 124 starts, and then 64 changes to the lowest. Some were set aside, as a spectator rose out of contact with the slab (7 starts); it bonded to a spectator (5 starts). Another learned potential relaxed the lowest again. DFT relaxed 5 of the proposed structures.", "reaction": "0.5 H2(g) → H*", "its_energy_eV": {"covered": {"rev-vdW-DF2": -0.24, "r²SCAN+rVV10": -0.18, "optB88-vdW": -0.16, "RPBE": 0.22, "range": "0.46 eV, 230% of their mean size (0.08 eV without RPBE)", "signs": "differ, but only by RPBE's"}, "clean": {"rev-vdW-DF2": -0.26, "r²SCAN+rVV10": -0.31, "optB88-vdW": -0.25, "RPBE": -0.13}}, "rise_from_the_clean_face_eV": {"rev-vdW-DF2": 0.02, "r²SCAN+rVV10": 0.13, "optB88-vdW": 0.09, "RPBE": 0.35, "range": "0.33 eV, 224% of their mean size (0.11 eV without RPBE)", "signs": "too near zero to tell"}, "in_rev-vdW-DF2": {"bonded": "H to 1 Si", "bonded_on_the_clean_face": "H to 1 Si and 1 Ti", "bonds_to_the_slab_Å": {"H1–Si(s)": [1.51]}, "bader_charge_e": -0.62, "work_function_eV": {"the_layer_alone": 4.99, "with_it": 4.88}, "wavenumbers_cm-1": "519 649 2019", "to_the_nearest_spectators_Å": ["H1–I(l) 3.12", "H1–I(l) 3.29", "H1–I(l) 3.38"], "structure_Å": "H1 0.00 0.00 1.33; Si(s) -0.57 0.25 -0.04; I(l) -1.46 2.69 0.76; I(l) 2.21 2.44 1.29; I(l) -2.98 -1.56 1.66"}, "notes_on_the_results": {"doubts": ["H*, with the layer, moves an atom of the slab by about 1.15 Å, so it doesn't simply lie on the face as that was cut."]}, "run_times": ["a search for a fragment's layers with the learned potential PET-MAD (90 atoms): 1,979 s on 16 vCPUs (AMD EPYC).", "anneals by molecular dynamics, and relaxations with a learned potential, and not DFT (80 atoms): 102 s on one shared H100.", "relaxations with a learned potential, and not DFT, 2 runs (80 to 81 atoms): 1 s each on one shared H100.", "rev-vdW-DF2 relaxation of a slab in our DFT code, 10 runs (80 to 81 atoms): 59 to 189 s each on 16 vCPUs (AMD EPYC, Intel Xeon).", "rev-vdW-DF2 single point on a slab in our DFT code, with a search for lower electronic states, 4 runs (80 to 81 atoms): 39 to 300 s each on 16 vCPUs (AMD EPYC, Intel Xeon).", "a search for a fragment's poses with the learned potential PET-MAD (73 atoms): 61 s on 16 vCPUs (AMD EPYC).", "a search for a fragment's poses among spectators with the learned potential PET-MAD (81 atoms): 397 s on 16 vCPUs (Intel Xeon).", "r²SCAN+rVV10 single point on a slab in our DFT code, with a search for lower electronic states, 2 runs (80 to 81 atoms): 153 to 166 s each on 16 vCPUs (AMD EPYC).", "optB88-vdW single point on a slab in our DFT code, with a search for lower electronic states, 2 runs (80 to 81 atoms): 51 to 58 s each on 16 vCPUs (AMD EPYC).", "RPBE single point on a slab in our DFT code, with a search for lower electronic states, 2 runs (80 to 81 atoms): 46 to 74 s each on 16 vCPUs (AMD EPYC, Intel Xeon).", "rev-vdW-DF2 force constants of an adsorbate by finite differences in our DFT code (81 atoms): 135 s on 16 vCPUs (Intel Xeon)."]}